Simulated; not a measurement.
{"formula": "AgAu14Sn", "space_group": "P4/mmm", "property": "Mössbauer parameters", "of": {"nucleus": "119Sn"}, "method": {"name": "r²SCAN", "program": "dft", "known_error": "In our tests its isomer shifts missed 27 measured ones by 0.12 mm/s on average, and its splittings were typically a quarter off, and too large for tin(II)."}, "notes": ["The parameters are for atoms at rest. Velocities are for the γ ray of 23.87 keV. The splitting has the sign of eQVzz, for the excited level's tabulated quadrupole moment Q of −132 mb (Stone, IAEA, INDC(NDS)-0833, 2021).", "The isomer shift is against CaSnO₃ or SnO₂, from the density at the nucleus by a straight line that is fitted to the measured shifts of 27 sites. How well it ranks similar crystals hasn't been tested.", "Spin–orbit coupling is left out, which can move the gradients at and beside Au and Sn. In our tests it moved some heavy elements' by next to nothing, and Bi's in Bi₂Se₃ by over half."], "values": {"sites": {"Sn": {"isomer_shift_mm_per_s": 2.0, "quadrupole_splitting_mm_per_s": -0.13, "Vzz_1e21_V_per_m2": 1.62, "asymmetry": 0, "Vzz_axis": "along c"}}}, "structure": {"cell": {"a": 5.851, "c": 8.337}, "sites": [["Ag", "1a", 0, 0, 0], ["Au", "1b", 0, 0, 0.5], ["Au", "1d", 0.5, 0.5, 0.5], ["Au", "2e", 0, 0.5, 0.5], ["Au", "2f", 0, 0.5, 0], ["Au", "8r", 0.248, 0.248, 0.2519], ["Sn", "1c", 0.5, 0.5, 0]], "relaxed_in": "r²SCAN", "starting_structure": "a calculated one from the Alexandria database"}, "ground_state": {"method": "r²SCAN", "program": "dft", "energy_above_hull_meV_per_atom": 21, "magnetic_order": "none"}, "notes_on_the_results": {"notes": ["At Sn, a coarser mesh of k-points changes the quadrupole splitting by 0.03 mm/s.", "By Löwdin's projections, Sn's valence shell holds 1.64 s and 2.99 p electrons, of which the p orbital along the axis of Vzz holds 0.99 electrons, and the two across it 1.00 each on average. These counts move charge from anions to cations, so they compare only between sites with like neighbours, and to about 0.03 electron. In our tests an imbalance of under 0.2 electron followed the gradient poorly. In a few test crystals an s electron was worth about +3.6 mm/s of shift, and a p electron −0.4."]}, "run_times": {"this_property": ["r²SCAN single point with electric field gradients (16 atoms, 640 k-points): 17 s on 16 vCPUs (Intel Xeon).", "r²SCAN single point with electric field gradients (16 atoms, 288 k-points): 45 s on 4 vCPUs (Intel Xeon).", "r²SCAN single point (16 atoms, 720 k-points): 35 s on 16 vCPUs (Intel Xeon).", "Together these used 17 vCPU-minutes."]}}